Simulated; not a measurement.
{"formula": "Ca5In2Ga2", "space_group": "Cmce", "property": "electric field gradients and quadrupole couplings", "method": {"name": "r²SCAN", "program": "dft", "known_error": "In our tests on 74 crystals, 83 quadrupole couplings of various elements lay typically 10% from the measured ones, and within 25% four times in five, though small ones can be far off."}, "notes": ["The gradients are for atoms at rest. Vzz is the tensor's principal value of largest size. A coupling is the size of eQVzz/h, for the isotope's tabulated quadrupole moment Q (Stone, IAEA, INDC(NDS)-0833, 2021). A site's number counts its element's sites in the structure's order.", "Spin–orbit coupling is left out, which can move the gradients at and beside In. In our tests it moved some heavy elements' by next to nothing, and Bi's in Bi₂Se₃ by over half."], "caution": "Some of these results are doubtful; see the notes after them.", "values": {"sites": {"Ca1": {"Vzz_1e21_V_per_m2": -1.96, "asymmetry": 0.94, "isotope": "43Ca", "quadrupole_coupling_size_MHz": 1.94, "highest_NQR_line_MHz": 0.375}, "Ca2": {"Vzz_1e21_V_per_m2": 0.93, "asymmetry": 0.64, "isotope": "43Ca", "quadrupole_coupling_size_MHz": 0.918, "highest_NQR_line_MHz": 0.188}, "In": {"Vzz_1e21_V_per_m2": -10.7, "asymmetry": 0.99, "isotope": "115In", "quadrupole_coupling_size_MHz": 200, "highest_NQR_line_MHz": 30.6}, "Ga": {"Vzz_1e21_V_per_m2": -8.87, "asymmetry": 0.25, "Vzz_axis": "at 15° to its shortest bond (to Ga)", "isotope": "69Ga", "quadrupole_coupling_size_MHz": 36.7, "highest_NQR_line_MHz": 18.5}}}, "structure": {"cell": {"a": 16.989, "b": 8.2, "c": 7.597}, "sites": [["Ca", "4a", 0, 0, 0], ["Ca", "16g", 0.1316, 0.1897, 0.3158], ["In", "8d", 0.2202, 0, 0], ["Ga", "8f", 0, 0.119, 0.5941]], "relaxed_in": "r²SCAN", "starting_structure": "a calculated one from the Alexandria database"}, "ground_state": {"method": "r²SCAN", "program": "dft", "energy_above_hull_meV_per_atom": 95, "magnetic_order": "none"}, "notes_on_the_results": {"notes": ["By Löwdin's projections, Ga's p orbital along the axis of Vzz holds 0.94 electrons, and the two across it 0.85 each on average. These counts move charge from anions to cations, so they compare only between sites with like neighbours, and to about 0.03 electron. In our tests an imbalance of under 0.2 electron followed the gradient poorly.", "At Ca1, Ca2 and In, a coarser mesh of k-points may change the gradient by up to a quarter, or by 0.04 × 10²¹ V/m² where it is small.", "Where the asymmetry is near 1, Vzz's sign and axis say little."]}, "run_times": {"this_property": ["r²SCAN single point with electric field gradients, 2 runs (18 atoms): 8 s (200 k-points) and 43 s (360 k-points) on 16 vCPUs.", "r²SCAN single point (18 atoms, 200 k-points): 29 s on 16 vCPUs (Intel Xeon).", "Together these used 21 vCPU-minutes."]}}